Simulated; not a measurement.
{"formula": "Na2ZnFe(PO4)2", "space_group": "P2_1/c", "property": "electric field gradients and quadrupole couplings", "method": {"name": "r²SCAN+U (U = 2.5 eV on Fe)", "program": "dft", "known_error": "In our tests on 74 crystals, none a known magnet or with a U, 83 quadrupole couplings lay typically 10% from the measured ones, but small ones can be far off, and in four salts with nearly degenerate d orbitals Fe's Mössbauer splittings were mostly 1.6 to 3 times too large."}, "notes": ["The gradients are for atoms at rest. Vzz is the tensor's principal value of largest size. A coupling is the size of eQVzz/h, for the isotope's tabulated quadrupole moment Q (Stone, IAEA, INDC(NDS)-0833, 2021). A site's number counts its element's sites in the structure's order.", "The gradients are those of the magnetic state, whose order, uneven filling of the orbitals or slight distortion can give a site a gradient or an asymmetry that the structure's symmetry forbids. Where it makes a site's atoms differ, the largest is given. An NQR line leaves out the hyperfine field of that order, which would split it.", "The remaining notes are on the crystal's structure and ground state.", "In our tests on oxides, the gap in r²SCAN with a U missed measured ones by 0.5 eV on average, and was about as often too wide as too narrow.", "r²SCAN+U can choose the wrong magnetic order, or give one to a crystal that really has none."], "caution": "Some of these results are doubtful; see the notes after them.", "structure": {"cell": {"a": 5.024, "b": 8.944, "c": 8.44, "beta": 126.1}, "sites": [["Na", "4e", 0.2878, 0.1488, 0.7555], ["Zn", "2a", 0, 0, 0], ["Fe", "2d", 0.5, 0, 0.5], ["P", "4e", 0.2094, 0.6761, 0.2472], ["O", "4e", 0.1177, 0.1215, 0.4374], ["O", "4e", 0.1962, 0.6497, 0.7461], ["O", "4e", 0.243, 0.6204, 0.4303], ["O", "4e", 0.5008, 0.6172, 0.2499]], "relaxed_in": "r²SCAN+U (U = 2.5 eV on Fe)", "starting_structure": "a calculated one from the Materials Project"}, "values": {"sites": {"Na": {"Vzz_1e21_V_per_m2": -0.99, "asymmetry": 0.92, "Vzz_axis": "at 19° to its shortest bond (to O)", "isotope": "23Na", "quadrupole_coupling_size_MHz": 2.49, "highest_NQR_line_MHz": 1.41}, "Zn": {"Vzz_1e21_V_per_m2": -8.48, "asymmetry": 0.91, "isotope": "67Zn", "quadrupole_coupling_size_MHz": 25.0, "highest_NQR_line_MHz": 6.71}, "Fe": {"Vzz_1e21_V_per_m2": 11.9, "asymmetry": 0.47}, "P": {"Vzz_1e21_V_per_m2": -0.89, "asymmetry": 0.16}, "O1": {"Vzz_1e21_V_per_m2": 9.04, "asymmetry": 0.19, "isotope": "17O", "quadrupole_coupling_size_MHz": 5.6, "highest_NQR_line_MHz": 1.67}, "O2": {"Vzz_1e21_V_per_m2": 9.0, "asymmetry": 0.37, "isotope": "17O", "quadrupole_coupling_size_MHz": 5.57, "highest_NQR_line_MHz": 1.63}, "O3": {"Vzz_1e21_V_per_m2": 9.85, "asymmetry": 0.23, "isotope": "17O", "quadrupole_coupling_size_MHz": 6.1, "highest_NQR_line_MHz": 1.81}, "O4": {"Vzz_1e21_V_per_m2": 8.95, "asymmetry": 0.23, "isotope": "17O", "quadrupole_coupling_size_MHz": 5.54, "highest_NQR_line_MHz": 1.65}}}, "ground_state": {"method": "r²SCAN+U", "program": "dft", "energy_above_hull_meV_per_atom": 13, "magnetic_order": "antiferromagnetic"}, "notes_on_the_results": {"notes": ["Where the asymmetry is near 1, Vzz's sign and axis say little.", "The remaining notes are on the crystal's structure and ground state.", "The electrons with a U may settle in several states, and this is the lowest that a search found in this cell."]}, "run_times": {"this_property": ["r²SCAN+U single point with electric field gradients (28 atoms, 120 k-points, spin-polarised): 67 s on 16 vCPUs (Intel Xeon)."]}}